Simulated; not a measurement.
{"formula": "LiCa2Rh2", "space_group": "Immm", "property": "Bader charges", "method": {"name": "r²SCAN, with Bader's analysis of the density", "program": "our DFT code", "known_error": "In our tests on over 100 crystals, our DFT code's and VASP's mean charges of an element differed by 0.01 e in the median, and by about 0.3 e at most, in perchlorates, where our DFT code's match a calculation with all the electrons."}, "notes": ["A Bader charge is not an oxidation state: in a salt it's usually smaller, and in an alloy it also counts how the atoms share the space.", "Our own script averages the atoms' charges, and gives any maximum of the density on a bond between two like atoms of a non-metal or metalloid to those atoms.", "Electrons between the atoms, as in an electride, count as an atom's unless the density has a maximum there.", "The remaining notes are on the crystal's structure and ground state.", "r²SCAN can give a metal moments that are too large, or that the real one lacks, and can choose the wrong order."], "caution": "The crystal's structure or ground state is in some doubt; see the notes after the results.", "values": {"mean_charges_e": {"Li": 0.83, "Ca": 1.29, "Rh": -1.71}, "mean_basin_volumes_Å3": {"Li": 3.5, "Ca": 15.0, "Rh": 34.5}}, "structure": {"cell": {"a": 4.444, "b": 5.211, "c": 8.87}, "sites": [["Li", "2a", 0, 0, 0], ["Ca", "4j", 0.5, 0, 0.3056], ["Rh", "4h", 0, 0.246, 0.5]], "relaxed_in": "r²SCAN", "starting_structure": "a calculated one from the Alexandria database"}, "ground_state": {"method": "r²SCAN", "program": "our DFT code", "energy_above_hull_meV_per_atom": 0, "magnetic_order": "antiferromagnetic"}, "notes_on_the_results": {"notes": ["The remaining notes are on the crystal's structure and ground state.", "The ground state leaves out spin–orbit coupling, which is strong on Rh, and can change or remove the moments, and with them the order and any gap."]}, "run_times": {"this_property": ["Our DFT code, r²SCAN single point with Bader charges (10 atoms, 480 k-points, spin-polarised): 39 s on 16 vCPUs (AMD EPYC)."]}}